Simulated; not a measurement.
{"formula": "C5H9LuN2O8", "space_group": "C222_1", "property": "relaxed structure and formation energy", "method": {"name": "r²SCAN+rVV10", "program": "dft", "known_error": "On molecular and organic crystals with hydrogen in our tests, none with a Hubbard U, it put 14 formation energies 0.1 eV per atom below their measured enthalpies, and made volumes 5% too small, on average. Its competing phases and elements may have used any of our builds. Put on one zero, their energies agreed within 0.13 meV per atom in nine of ten, but about one magnetic run in fifty ended in another state."}, "notes": ["The hull is built from a list of measured and predicted phases of these elements, in the same method. Most of those were relaxed by a learned potential and then loosely by DFT, which in a few left the potential's cell as it was.", "The formation energy leaves out zero-point energy, which matters with so much hydrogen, and in our tests those of compounds rich in N–H bonds lay 0.06 to 0.19 eV per atom below their measured enthalpies.", "An organic compound can lie far above the hull and still keep, since its bonds change only over high barriers.", "The groups are judged by their atoms' distances, and leave out bonds to metals.", "A label such as H1 counts that element's sites, in the structure's order.", "Another structure of this formula may hold other molecules, as an isomer does, and then isn't a form of the same compound.", "The gap in r²SCAN+rVV10 is typically 20 to 30% too narrow, by our tests."], "values": {"formation_energy_eV_per_atom": -1.082, "energy_above_hull_meV_per_atom": 121, "cohesive_energy_eV_per_atom": 4.94, "band_gap_eV": 5.01, "gap_is_direct": true, "least_direct_gap_eV": 5.01, "density_g_per_cm3": 2.69, "volume_Å3_per_atom": 9.87, "magnetic_order": "none", "covalent_groups_of_non_metals_per_formula_unit": {"CH5N2": 1, "CHO2": 4}, "dimensions_of_bonding": 3, "is_polar": false, "nearest_neighbours_Å": {"N–H": 1.02, "H–C": 1.09, "C–O": 1.25, "Lu–O": 2.24}, "neighbours": {"N": "2 H at 1.02 Å (120° apart) and 1 C at 1.31 Å", "H1, H2, H3 and H5": "1 C at 1.09 to 1.10 Å", "H4": "1 N at 1.02 Å, facing 1 O at 2.01 Å (N–H···O 158°)", "H6": "1 N at 1.02 Å, facing 1 O at 2.00 Å (N–H···O 155°)", "Lu": "8 O at 2.24 to 2.36 Å [LuO₈ square antiprism]", "C1, C3 and C4": "1 H at 1.10 Å and 2 O at 1.25 to 1.26 Å (O–C–O 122 to 124°)", "C2": "1 H at 1.09 Å and 2 N at 1.31 Å (N–C–N 125°)", "O1, O2, O3 and O4": "1 C at 1.25 to 1.26 Å and 1 Lu at 2.24 to 2.36 Å"}, "lowest_mixture_of_other_formulas": [{"formula": "NH4HCO3", "space_group": "Pccn", "share_of_atoms": 0.4, "formation_energy_eV_per_atom": -0.965, "structure_is_from": "the Materials Project"}, {"formula": "Lu(CO3)(OH)", "space_group": "P2_12_12_1", "share_of_atoms": 0.28, "formation_energy_eV_per_atom": -2.345, "structure_is_by_analogy": true}, {"formula": "NH4CH2O2N", "space_group": "Ibam", "share_of_atoms": 0.22, "formation_energy_eV_per_atom": -0.731, "structure_is_from": "the Materials Project"}, {"formula": "C", "share_of_atoms": 0.1}], "energy_above_that_mixture_meV_per_atom": 121}, "measured": ["Measured at an unlisted temperature: a = 6.617 Å, b = 18.200 Å and c = 8.378 Å (Samarasekere et al., Crystal Growth & Design, 2015; COD 4512642). The relaxed volume is 2.2% smaller. In the measured cell, the relaxed fractional coordinates put every atom but H within 0.05 Å of its measured place, and every H within 0.23 Å. A measured place of H is often rough, above all where it was found with X-rays, which hardly see H and put it too near the atom that it is bonded to.", "Measured: volume 10.09 Å³/atom (293 K, diffraction)."], "structure": {"cell": {"a": 6.561, "b": 18.155, "c": 8.287}, "sites": [["N", "8c", 0.1417, 0.0603, 0.1662], ["H", "4a", 0.747, 0, 0], ["H", "4b", 0, 0.1537, 0.25], ["H", "4b", 0, 0.8111, 0.25], ["H", "8c", 0.1605, 0.0046, 0.1724], ["H", "8c", 0.2093, 0.2088, 0.4417], ["H", "8c", 0.2396, 0.0915, 0.0994], ["Lu", "4b", 0, 0.3567, 0.25], ["C", "4a", 0.5788, 0, 0], ["C", "4b", 0, 0.0937, 0.25], ["C", "4b", 0, 0.8717, 0.25], ["C", "8c", 0.2343, 0.2554, 0.5251], ["O", "8c", 0.013, 0.4491, 0.4284], ["O", "8c", 0.1669, 0.096, 0.7275], ["O", "8c", 0.173, 0.3178, 0.4816], ["O", "8c", 0.177, 0.257, 0.1565]], "relaxed_in": "r²SCAN+rVV10", "before_relaxation": {"source": "a measured one from the Crystallography Open Database", "space_group": "C222_1", "cell": {"a": 6.617, "b": 18.2, "c": 8.378}, "sites": [["N", "8c", 0.1387, 0.0616, 0.1663], ["H", "4a", 0.717, 0, 0], ["H", "4b", 0, 0.1469, 0.25], ["H", "4b", 0, 0.8229, 0.25], ["H", "8c", 0.1417, 0.0144, 0.1645], ["H", "8c", 0.2195, 0.2173, 0.4514], ["H", "8c", 0.2266, 0.0864, 0.1133], ["Lu", "4b", 0, 0.3572, 0.25], ["C", "4a", 0.5765, 0, 0], ["C", "4b", 0, 0.0958, 0.25], ["C", "4b", 0, 0.874, 0.25], ["C", "8c", 0.2361, 0.256, 0.5227], ["O", "8c", 0.0154, 0.4494, 0.4286], ["O", "8c", 0.1663, 0.0955, 0.7297], ["O", "8c", 0.1737, 0.3159, 0.4797], ["O", "8c", 0.1797, 0.2589, 0.153]]}}, "notes_on_the_results": {"notes": ["DFT reaches this structure both by itself and after a learned potential has taken the relaxation's first steps. No distortion of lower symmetry was looked for, except any that an order of spins or orbitals brings, so the crystal may be unstable against one.", "The formation energy is relative to N₂ molecules, H₂ molecules, hcp Lu (ferromagnetic in r²SCAN+rVV10, unlike the real metal; the moments lower that metal by about 25 meV per Lu atom), graphite and O₂ molecules.", "Another structure of this formula, a measured one (COD 4512651) in space group C2, lies 4 meV per atom above the crystal, which counts as a tie, and its volume is about 5% smaller.", "The relaxed crystal is itself among the listed phases, one from the Materials Project, and the Materials Project or the COD lists a sample in its space group.", "No moments survive from a start with parallel spins.", "The band gap is direct, at the zone-boundary point k = (0.5, 0.5, 0). The conduction bands are as low at a point near k = (0.42, 1, 0), to within 0.01 eV. Here k is in the reciprocal axes of the conventional cell."]}, "run_times": {"relaxation_and_ground_state": ["The learned potential PET-MAD, first guess at the structure, which DFT may not use (50 atoms): 18 s on 4 vCPUs (AMD EPYC).", "r²SCAN+rVV10 single point, 2 runs (50 atoms, 24 k-points, spin-polarised): 16 to 19 s each on 16 vCPUs (AMD EPYC).", "r²SCAN+rVV10 relaxation, 3 runs (50 atoms): from 24 s (72 k-points, 2 steps) to 32 s (24 k-points, 10 steps) on 16 vCPUs (AMD EPYC), summing to 82 s.", "r²SCAN+rVV10 single point with band energies, 3 runs (50 atoms, 24 k-points): from 17 s (bands at 20 k-points) to 24 s (bands at 50 k-points) on 16 vCPUs (AMD EPYC), summing to 59 s.", "Together these used 48 vCPU-minutes."]}}